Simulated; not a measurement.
{"formula": "MnTiV2O6", "space_group": "P1", "property": "effective masses", "method": {"name": "r²SCAN+U without spin–orbit coupling or phonons, as the bare bands' conductivity masses, averaged over each edge's carriers at 300 K", "program": "The DFT code and BoltzTraP2 26.3.1"}, "notes": ["A carrier's mass is the harmonic mean over directions.", "The distance to the next band is the least at one k-point, among the states within 0.1 eV of the edge.", "A density-of-states mass is that of one band with both spins which would hold as many carriers.", "The moments are held in their order, which a real crystal may have lost at 300 K. Another order, even of nearly the same energy, can halve or double a heavy mass.", "These masses can depend strongly on the U, and with the same U two codes differed by a quarter in one of our tests. Real carriers in such a crystal may hop as small polarons, which are left out.", "Coordinates of k are in the reciprocal axes of the conventional cell.", "The remaining notes are on the crystal's structure and ground state.", "In our tests on oxides, the gap in r²SCAN with a U missed measured ones by 0.5 eV on average, and was about as often too wide as too narrow.", "r²SCAN+U can choose the wrong magnetic order, or give one to a crystal that really has none.", "With a U, an order of the d orbitals can distort a crystal far more than it really does."], "caution": "Some of these results are doubtful; see the notes after them.", "structure": {"cell": {"a": 5.09, "b": 5.098, "c": 5.462, "alpha": 89.73, "beta": 62.58, "gamma": 60.58}, "sites": [["Mn", "1a", 0, 0, 0], ["Ti", "1a", 0.9942, 0.5055, 0.5253], ["V", "1a", 0.5825, 0.707, 0.1324], ["V", "1a", 0.5826, 0.203, 0.6313], ["O", "1a", 0.0756, 0.5893, 0.8379], ["O", "1a", 0.0921, 0.7953, 0.3506], ["O", "1a", 0.4466, 0.1263, 0.3555], ["O", "1a", 0.5, 0.9173, 0.8358], ["O", "1a", 0.7552, 0.329, 0.8288], ["O", "1a", 0.7656, 0.4395, 0.3548]], "relaxed_in": "r²SCAN+U (U = 1.7 eV on Mn, 1.4 eV on Ti and 1 eV on V)", "starting_structure": "a calculated one from the Alexandria database"}, "values": {"electron_mass_mₑ": 5.9, "electron_masses_by_direction_mₑ": {"at 18° from [10−1]": 3.6, "at 14° from [111]": 6.6, "at 24° from the normal to the ac plane": 13}, "electron_density_of_states_mass_mₑ": 5.7, "effective_density_of_conduction_states_at_300_K_per_cm3": 3.4e+20, "conduction_bottom_at": "near k = (0.42, 0.23, 0.23)", "distance_to_the_next_conduction_band_of_its_spin_eV": 0.3, "distance_to_the_conduction_bottom_of_the_other_spin_eV": 0.6, "hole_mass_mₑ": 6.5, "hole_masses_by_direction_mₑ": {"at 25° from the normal to the ac plane": 3.7, "at 8° from c": 7.7, "at 15° from [11−1]": 16}, "hole_density_of_states_mass_mₑ": 5.7, "effective_density_of_valence_states_at_300_K_per_cm3": 3.4e+20, "valence_top_at": "near k = (0.22, 0.17, 0)", "distance_to_the_next_valence_band_of_its_spin_eV": 0.06, "distance_to_the_valence_top_of_the_other_spin_eV": 0.68}, "ground_state": {"method": "r²SCAN+U", "program": "dft", "energy_above_hull_meV_per_atom": 29, "magnetic_order": "ferrimagnetic"}, "notes_on_the_results": {"notes": ["The gap of these bands, 0.96 eV, is well under HSE06's, 2.28, but HSE06 can overstate the gaps of such compounds, so either may be the nearer.", "The remaining notes are on the crystal's structure and ground state.", "The crystal's relaxation began in space group R3 with 10 atoms in the primitive cell, and didn't keep that symmetry."], "on_the_method": {"known_error": "We have no test on magnets or on bands as narrow as its electrons' and holes', whose masses depend strongly on the functional and the U, and whose real carriers often hop as small polarons."}}, "run_times": {"this_property": ["r²SCAN+U single point with band energies, 5 runs (10 atoms, 432 k-points, spin-polarised): from 30 s (bands at 2 k-points) to 39 s (bands at 282 k-points) on 16 vCPUs (AMD EPYC), summing to 2.8 min.", "BoltzTraP2, band interpolation and Boltzmann transport (10 atoms, 5 bands, 502 irreducible k-points): 7 s on 4 vCPUs (AMD EPYC).", "Together these used 45 vCPU-minutes."]}}